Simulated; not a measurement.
{"formula": "MgAu8Al2", "space_group": "C2/m", "property": "Bader charges", "method": {"name": "r²SCAN, with Bader's analysis of the density", "program": "our DFT code", "known_error": "In our tests on over 100 crystals, our DFT code's and VASP's mean charges of an element differed by 0.01 e in the median, and by about 0.3 e at most, in perchlorates, where our DFT code's match a calculation with all the electrons."}, "notes": ["Sites are numbered by element in the order of the structure's list, and are given only where an element's atoms differ by 0.05 e or more.", "A Bader charge is not an oxidation state: in a salt it's usually smaller, and in an alloy it also counts how the atoms share the space.", "Our own script averages the atoms' charges, and gives any maximum of the density on a bond between two like atoms of a non-metal or metalloid to those atoms.", "Electrons between the atoms, as in an electride, count as an atom's unless the density has a maximum there.", "The values leave out spin–orbit coupling."], "values": {"mean_charges_e": {"Mg": 1.65, "Au": -0.69, "Al": 1.93}, "charges_of_unlike_sites_e": {"Au1": -0.77, "Au2": -0.66, "Au3": -0.8, "Au4": -0.52}, "mean_basin_volumes_Å3": {"Mg": 5.6, "Au": 20.9, "Al": 6.5}}, "structure": {"cell": {"a": 14.621, "b": 4.074, "c": 6.629, "beta": 109.49}, "sites": [["Mg", "2a", 0, 0, 0], ["Au", "4i", 0.1076, 0, 0.4633], ["Au", "4i", 0.1758, 0, 0.9265], ["Au", "4i", 0.3461, 0, 0.7792], ["Au", "4i", 0.4612, 0, 0.2679], ["Al", "4i", 0.2855, 0, 0.3371]], "relaxed_in": "r²SCAN", "starting_structure": "a calculated one from the Alexandria database"}, "ground_state": {"method": "r²SCAN", "program": "our DFT code", "energy_above_hull_meV_per_atom": 15, "magnetic_order": "none"}, "run_times": {"this_property": ["Our DFT code, r²SCAN single point with Bader charges (11 atoms, 512 k-points): 17 s on 16 vCPUs (AMD EPYC)."]}}